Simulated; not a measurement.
{"formula": "CaCuMg6O8", "space_group": "P4/mmm", "property": "magnetic ordering temperature, exchange couplings and magnons", "method": {"name": "r²SCAN+U (U = 3 eV on Cu) fit to collinear orders' energies, with a classical Monte Carlo", "program": "The DFT code and UppASD 6.0.2", "known_error": "Our tests had too few crystals with such spins to give its error."}, "notes": ["The couplings are from the energies of collinear orders, with the relaxed crystal held. 10 runs were made, in cells of up to 32 atoms. The k-meshes have 32 to 36 points.", "The magnons are from linear spin-wave theory without anisotropy.", "Without a U, this fit gave KCuF₃ five times its measured temperature, so with spins on Cu its temperatures may be far too high.", "The Curie–Weiss temperature is much rougher than an ordering temperature, and can have the wrong sign where couplings compete.", "A coupling's neighbours are the number of such pairs that an atom of its first site has, on average.", "With the same couplings, quantum spins S would have mean-field and Curie–Weiss temperatures (S + 1)/S times as large as these classical ones.", "With a U the couplings and magnons may still be too strong. Classical spins order too low, which can hide that in the temperature.", "The remaining notes are on the crystal's structure and ground state.", "In our tests on ten oxides and oxychlorides of divalent Cu, the gap in r²SCAN with a U missed measured ones by 0.4 eV on average, and was from 1.0 too narrow to 0.4 too wide.", "r²SCAN+U can choose the wrong magnetic order, or give one to a crystal that really has none."], "caution": "Some of these results are doubtful; see the notes after them.", "values": {"neel_temperature_K": 16, "mean_field_temperature_K": 38, "curie_weiss_temperature_K": -91, "model_keeps_the_order": true, "magnon_bandwidth_meV": 20, "fastest_magnon_speed_km_per_s": 13, "slowest_magnon_speed_km_per_s": 4.6, "mean_spins_with_what_they_induce_μB": {"Cu": 1.0}, "chief_couplings": [{"pair": "Cu–Cu", "distance_Å": 4.36, "neighbours": 4, "spins": "opposed", "J_meV": -3.76}, {"pair": "Cu–Cu", "distance_Å": 6.16, "neighbours": 4, "spins": "parallel", "J_meV": -1.7}, {"pair": "Cu–Cu", "distance_Å": 8.42, "neighbours": 2, "spins": "opposed", "J_meV": -0.81}]}, "structure": {"cell": {"a": 4.359, "c": 8.415}, "sites": [["Ca", "1a", 0, 0, 0], ["Cu", "1b", 0, 0, 0.5], ["Mg", "1c", 0.5, 0.5, 0], ["Mg", "1d", 0.5, 0.5, 0.5], ["Mg", "4i", 0, 0.5, 0.2592], ["O", "2e", 0, 0.5, 0.5], ["O", "2f", 0, 0.5, 0], ["O", "2g", 0, 0, 0.2679], ["O", "2h", 0.5, 0.5, 0.2503]], "relaxed_in": "r²SCAN+U (U = 3 eV on Cu)", "starting_structure": "a calculated one from the Alexandria database"}, "ground_state": {"method": "r²SCAN+U", "program": "dft", "energy_above_hull_meV_per_atom": 92, "magnetic_order": "antiferromagnetic"}, "notes_on_the_results": {"notes": ["They are fitted to E = −Σ J e·e over pairs of unit vectors, so a positive J favours parallel spins. There are 3 couplings, out to 8.4 Å, which take in those of longer bonds. The fit misses the energies by 0.04 meV per spin, where those energies span 17 meV per spin.", "All of one atom's couplings add up to: Cu +9.85 meV. In such a sum each counts as positive where it favours this order. In the model, parallel spins lie 17 meV per spin above this order, with the structure held.", "In the model this order is stable against every small turn, so no spiral, canting or other order lies lower.", "Couplings that oppose this order cancel 41% of those that favour it. The Monte Carlo's figure is sensitive to errors in that share."]}, "run_times": {"this_property": ["r²SCAN+U single point, 10 runs (32 atoms, spin-polarised): from 35 s (36 k-points) to 71 s (32 k-points) on 4 vCPUs (Intel Xeon), summing to 8.1 min.", "UppASD, classical Heisenberg Monte Carlo temperature scan with the model's ground state and spin waves (2 spins and 10 couplings per cell, supercells of some thousands of spins): 36 s on 16 vCPUs (AMD EPYC).", "Together these used 42 vCPU-minutes."]}}